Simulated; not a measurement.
{"formula": "C20H18N2O2S2", "space_group": "P-1", "property": "spin–orbit splittings at the band edges", "method": {"name": "r²SCAN with spin–orbit coupling", "program": "dft", "known_error": "In our tests on 11 semiconductors with no atom heavier than tellurium, r²SCAN's split-off energies were typically 5% under the measured ones (in Carrier and Wei, arXiv:cond-mat/0403409), while its gaps are usually too narrow, and its spin splittings have had only one test against measurement (Sakano et al., arXiv:1205.3005)."}, "notes": ["The bands, and so the gap, were made self-consistent with spin–orbit coupling, with no atom moved.", "The crystal has an inversion, which with time reversal keeps every level twofold, so no band's spins are split.", "Coordinates of k are in the reciprocal axes of the conventional cell."], "caution": "The crystal's structure or ground state is in some doubt; see the notes after the results.", "values": {"r²SCAN_gap_without_the_coupling_eV": 1.38, "r²SCAN_gap_with_the_coupling_eV": 1.38, "valence_top_at": "zone-boundary point k = (0, 0.5, 0)", "conduction_bottom_at": "Γ", "valence_spin_splitting_meV": 0, "valence_spin_splitting_coefficient_α_eV_Å": 0, "conduction_spin_splitting_meV": 0, "conduction_spin_splitting_coefficient_α_eV_Å": 0}, "structure": {"cell": {"a": 3.771, "b": 9.304, "c": 11.843, "alpha": 94.24, "beta": 97.56, "gamma": 96.13}, "sites": [["C", "2i", 0.0056, 0.4069, 0.3556], ["C", "2i", 0.0324, 0.2858, 0.282], ["C", "2i", 0.03, 0.9149, 0.594], ["C", "2i", 0.1118, 0.5452, 0.327], ["C", "2i", 0.1642, 0.3033, 0.1774], ["C", "2i", 0.195, 0.1436, 0.5029], ["C", "2i", 0.2427, 0.0638, 0.6002], ["C", "2i", 0.2419, 0.5632, 0.224], ["C", "2i", 0.2633, 0.4436, 0.149], ["C", "2i", 0.3552, 0.2146, 0.9674], ["H", "2i", 0.0853, 0.6403, 0.3825], ["H", "2i", 0.1115, 0.609, 0.5668], ["H", "2i", 0.1548, 0.2734, 0.9216], ["H", "2i", 0.2567, 0.9206, 0.7549], ["H", "2i", 0.3496, 0.2493, 0.5072], ["H", "2i", 0.332, 0.6717, 0.2045], ["H", "2i", 0.3675, 0.4594, 0.0694], ["H", "2i", 0.3966, 0.1205, 0.9123], ["H", "2i", 0.3895, 0.7163, 0.0094], ["O", "2i", 0.4503, 0.1062, 0.6892], ["N", "2i", 0.0873, 0.8548, 0.693], ["S", "2i", 0.2048, 0.1445, 0.0924]], "relaxed_in": "r²SCAN+rVV10", "starting_structure": "a measured one from the Crystallography Open Database"}, "ground_state": {"method": "r²SCAN+rVV10", "program": "dft", "energy_above_hull_meV_per_atom": 196, "magnetic_order": "none"}, "notes_on_the_results": {"notes": ["Without the coupling, neither edge is a threefold level that lies clear of the other bands, so no split-off energy is given.", "The remaining notes are on the crystal's structure and ground state.", "In our tests on crystals of molecules, so narrow a gap in r²SCAN+rVV10 was typically 25 to 40% narrower than HSE06's, which may itself be too narrow."]}, "run_times": {"this_property": ["r²SCAN single point, 2 runs (44 atoms): 8 s (24 k-points) and 9 s (108 k-points) on 16 vCPUs (AMD EPYC).", "r²SCAN single point with band energies, 2 runs (44 atoms, 24 k-points): 7 s (bands at 16 k-points) and 14 s (bands at 109 k-points) on 16 vCPUs (AMD EPYC).", "r²SCAN+SOC single point with band energies (44 atoms, 24 k-points, with a search for the band edges over many further k-points): 26 s on 16 vCPUs (AMD EPYC).", "Together these used 17 vCPU-minutes."]}}